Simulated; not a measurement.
{"formula": "MgFeAs2O7", "space_group": "P2_1/c", "property": "altermagnetism and spin splitting", "method": {"name": "r²SCAN+U (U = 2.5 eV on Fe)", "program": "dft", "known_error": "Its classing of a given order agreed with a second analysis for all 137 antiferromagnets in our tests, so it is as sure as the calculated order and structure."}, "notes": ["The remaining notes are on the crystal's structure and ground state.", "In our tests on oxides, the gap in r²SCAN with a U missed measured ones by 0.5 eV on average, and was about as often too wide as too narrow.", "r²SCAN+U can choose the wrong magnetic order, or give one to a crystal that really has none."], "caution": "The crystal's structure or ground state is in some doubt; see the notes after the results.", "values": {"is_altermagnet": false, "largest_spin_moment_within_a_sphere_μB": 3.37, "best_other_order_less_best_altermagnet_meV_per_magnetic_atom": -0.8}, "structure": {"cell": {"a": 7.255, "b": 8.591, "c": 9.548, "beta": 114.83}, "sites": [["Mg", "4e", 0.2325, 0.067, 0.114], ["Fe", "4e", 0.298, 0.0596, 0.6687], ["As", "4e", 0.0467, 0.7366, 0.7301], ["As", "4e", 0.4783, 0.7296, 0.0365], ["O", "4e", 0.0135, 0.59, 0.6068], ["O", "4e", 0.1381, 0.2504, 0.7096], ["O", "4e", 0.0995, 0.596, 0.1691], ["O", "4e", 0.248, 0.6678, 0.8958], ["O", "4e", 0.3605, 0.2419, 0.5484], ["O", "4e", 0.4486, 0.6003, 0.6112], ["O", "4e", 0.4758, 0.0822, 0.3389]], "relaxed_in": "r²SCAN+U (U = 2.5 eV on Fe)", "starting_structure": "a calculated one from the Materials Project"}, "ground_state": {"method": "r²SCAN+U", "program": "dft", "energy_above_hull_meV_per_atom": 7, "magnetic_order": "antiferromagnetic"}, "notes_on_the_results": {"notes": ["In the calculated order, spins are opposed in all of the Fe–Fe pairs at 4.29 Å and in all at 5.06 Å. The real crystal's pattern can be another.", "It isn't an altermagnet, since an inversion takes one spin's atoms to the other's, which makes the two spins' bands the same at every k-point. Of the orders that were searched, the best altermagnet lies 0.8 meV per Fe higher. That compares the best order of each sort on the structure and k-points of the search's rougher runs, and so leaves out what each gains by relaxing.", "The remaining notes are on the crystal's structure and ground state.", "The crystal's relaxation moved far from the starting structure."]}}